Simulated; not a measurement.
{"formula": "AgCuRe2O8", "space_group": "C2/m", "property": "band gap", "method": {"name": "HSE06, without phonons or spin–orbit coupling, but for the values that name the coupling", "program": "dft", "known_error": "In our tests on 25 oxides of early transition metals to which it gave 2 to 4 eV, HSE06 missed the measured gap, mostly an edge of absorption, by 0.4 eV on average, and was usually too wide."}, "notes": ["The change that spin–orbit coupling makes to the gap is from HSE06 made self-consistent with it.", "Coordinates of k are in the reciprocal axes of the conventional cell.", "The remaining notes are on the crystal's structure and ground state.", "r²SCAN binds monovalent Cu in oxides too weakly against divalent Cu and the metal, by about 0.1 eV for each Cu atom in our test against measurement. So it makes Cu₂O unstable against CuO and Cu, though the real one is stable."], "caution": "The crystal's structure or ground state is in some doubt; see the notes after the results.", "values": {"band_gap_eV": 2.14, "gap_type": "indirect", "valence_top_at": "zone-boundary point k = (0.5, 0.5, −0.5)", "conduction_bottom_at": "zone-boundary point k = (0, 0, 0.5)", "least_direct_gap_eV": 2.25, "least_direct_gap_at": "zone-boundary point k = (0.5, 0.5, −0.5)", "band_gap_with_spin_orbit_eV": 2.11, "least_direct_gap_with_spin_orbit_eV": 2.21}, "structure": {"cell": {"a": 9.939, "b": 5.573, "c": 7.042, "beta": 110.28}, "sites": [["Ag", "2a", 0, 0, 0], ["Cu", "2d", 0, 0.5, 0.5], ["Re", "4i", 0.2323, 0, 0.7485], ["O", "4i", 0.206, 0, 0.9836], ["O", "4i", 0.4138, 0, 0.7854], ["O", "8j", 0.1515, 0.2514, 0.6118]], "relaxed_in": "r²SCAN+rVV10", "starting_structure": "a calculated one from the Alexandria database"}, "ground_state": {"method": "r²SCAN+rVV10", "program": "dft", "energy_above_hull_meV_per_atom": 94, "band_gap_eV": 1.14, "band_gap_with_spin_orbit_eV": 1.12, "magnetic_order": "none"}, "notes_on_the_results": {"notes": ["The remaining notes are on the crystal's structure and ground state.", "The crystal's relaxation moved far from the starting structure.", "The crystal's strongest bonds, judged by their lengths, formed layers before its relaxation, and now form a three-dimensional network."]}, "run_times": {"this_property": ["HSE06 single point with band energies, 2 runs (12 atoms): 12 s (3×3×3 k-mesh, bands at 2 k-points) and 19 s (100 k-points, bands at 5 k-points) on 16 vCPUs (Intel Xeon).", "HSE06+SOC single point with band energies (12 atoms, 3×3×3 k-mesh, bands at 2 k-points): 52 s on 16 vCPUs (AMD EPYC).", "Together these used 22 vCPU-minutes."]}}